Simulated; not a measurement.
{"formula": "Zr3Pt4", "space_group": "R-3", "property": "surface energy and work function", "of": {"face": "(1 0 -1 1)", "terminations": ["Zr, with Pt at 0.20 Å and Pt at 0.49 Å beneath it as cut", "Zr, with Pt at 0.18 Å and Pt at 0.98 Å beneath it as cut"]}, "method": {"name": "r²SCAN on a slab", "program": "dft", "known_error": "In our r²SCAN tests, work functions were 0.2 eV too low on average and up to 0.7 (37 faces of 16 crystals), and five elements' mean surface energies within 21% of measurement; compounds' are untested."}, "notes": ["The surface stress is rough: in our test on one face of a metal, it went from 0.8 to 1.9 N/m with the mesh and the thickness.", "The slab's two sides differ, so its energy and stress are their means, and any pair of numbers is in the order of the terminations.", "The slab is bare and stoichiometric. A learned potential (PET-OMat) chose its cut and starting positions, from which r²SCAN relaxed it, with its middle held. A reconstruction may have been missed, and no other thickness was tried.", "The values leave out spin–orbit coupling."], "structure": {"cell": {"a": 12.606, "c": 5.548}, "sites": [["Zr", "18f", 0.0432, 0.2158, 0.2274], ["Pt", "3a", 0, 0, 0], ["Pt", "3b", 0, 0, 0.5], ["Pt", "18f", 0.0539, 0.2703, 0.711]], "relaxed_in": "r²SCAN", "starting_structure": "a calculated one from the Materials Cloud three-dimensional crystals database, as copied in the data set Massive Atomic Diversity", "slab": {"atoms": 42, "thickness_A": 14.8, "surface_cell": {"a": 7.51, "b": 7.51, "gamma": 114.1}}}, "values": {"mean_surface_energy_J_per_m2": 1.91, "work_function_eV": [4.05, 3.88], "mean_tensile_surface_stress_averaged_over_directions_N_per_m": 1.9, "outer_atoms_move_out_from_slab_middle_A": [{"Zr": -0.18}, {"Zr": -0.28}]}, "ground_state": {"method": "r²SCAN", "program": "dft", "energy_above_hull_meV_per_atom": 34, "magnetic_order": "none"}, "notes_on_the_results": {"notes": ["The cut breaks 29.1 Zr–Pt (2.76 to 3.09 Å), 9.7 Pt–Pt (2.77 to 3.34 Å) and 9.7 Zr–Zr (3.26 to 3.65 Å) bonds per nm², for the two new faces together.", "Another cut of this face gives 1.88 J/m², as the mean of its two sides.", "Another cut of this face gives 1.93 J/m²."]}, "run_times": {"this_property": ["The learned potential PET-OMat, first guess at the structure, which DFT may not use (14 atoms): 7 s on 4 vCPUs (AMD EPYC).", "The learned potential PET-OMat, screening and relaxations of candidate slabs, 3 runs (at most 112 atoms): from 56 s (1 face) to 5.6 min (13 faces) on 16 vCPUs, summing to 8.3 min.", "r²SCAN relaxation in a fixed cell, 6 runs (cell with vacuum): from 82 s (28 atoms, 35 k-points, 6 steps) to 3.8 min (70 atoms, 14 k-points, 9 steps) on 16 vCPUs (AMD EPYC), summing to 16 min.", "r²SCAN single point, 11 runs: from 48 s (14 atoms, 840 k-points) to 3.8 min (84 atoms, 35 k-points, cell with vacuum) on 16 vCPUs (AMD EPYC), summing to 20 min.", "Together these used 12 vCPU-hours.", "These runs were for 6 cuts of its faces together."]}}